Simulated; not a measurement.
{"material": "amorphous Zr₀.₇Y₀.₃O₁.₈₅ on 4H-SiC", "family": "amorphous insulators on GaN and silicon carbide", "design": {"channel": "4H-SiC", "host": "Zr", "guest": "Y", "share": 0.3, "nitrogen": 0}, "what": "one periodic stack of amorphous Zr₀.₇Y₀.₃O₁.₈₅ and 4H-SiC(0001), with two interfaces", "formula": "Y10Zr23C120H24O73Si120", "method": "Quenched from the melt with the learned potential PET-MAD, and partly relaxed in r²SCAN with the channel's inner planes held. The barriers use this stack's line-up, HSE06 edges for the channel, and dielectric-dependent PBE0 edges for the vibrating glass. The channel is two mirrored halves, whose backs are capped with hydrogen and face each other across a gap.", "check_against_measurements": {"summary": "Barriers for holes were compared with 18 photoemission values from three groups, mostly of simple oxides on GaN. A change of insulator within one group's values was 0.63 eV off, against 1.03 eV for predicting no change, but among the metal oxides alone it was hardly better than predicting no change. Barriers for electrons failed the same check (1.6 eV off, no better than no change), and oxynitrides, the interface's own dipole and the other properties are unchecked.", "properties": {"barrier for holes": {"bar": "missed, with an error in a change of 0.63 eV, where 0.5 was allowed and predicting no change gives 1.03", "least_change_taken_as_resolved": "0.65 eV"}}, "failed": {"barrier for electrons": "an error in a change of 1.63 eV, against a bar of 0.50 and 1.60 for predicting no change"}}, "caveats": ["The hybrid's gaps of these glasses can miss those of real films by about 2 eV either way. Silica's is 9.9 eV against a measured 8.9 (Afanas'ev and Stesmans, 2000), and MgO's barriers on GaN are 2.3 eV for holes and 0.1 for electrons, against a measured 1.2 and 2.8 (Supardan and colleagues, 2019)."], "caution": "Some of these results are doubtful; see the notes after them.", "quench_ps": 13.8, "barriers_ev": {"electrons": 0.622, "holes": 2.018}, "r2scan_gap_at_one_k_point_ev": 2.793, "largest_force_left_ev_angstrom": 0.079, "structure_from_learned_potential": {"lattice_angstrom": [[9.228, 5.328, 0.0], [-9.228, 5.328, 0.0], [0.0, 0.0, 44.504]], "sites_fractional": [["Si", 0.0015, 0.505, 0.6151], ["Si", 0.1618, 0.834, 0.6153], ["Si", 0.9998, 0.0015, 0.6155], ["Si", 0.1677, 0.3339, 0.6164], ["Si", 0.3306, 0.67, 0.616], ["Si", 0.3343, 0.1672, 0.6164], ["Si", 0.4993, 0.5023, 0.6166], ["Si", 0.6667, 0.8356, 0.6151], ["Si", 0.5015, 0.9997, 0.6159], ["Si", 0.6701, 0.3356, 0.6168], ["Si", 0.8323, 0.6682, 0.6156], ["Si", 0.8333, 0.1707, 0.6146], ["C", 0.1662, 0.67, 0.6012], ["C", 0.3325, 0.9999, 0.6023], ["C", 0.1676, 0.1673, 0.6019], ["C", 0.3332, 0.5028, 0.6025], ["C", 0.4992, 0.8328, 0.6014], ["C", 0.5018, 0.3357, 0.6029], ["C", 0.6652, 0.6675, 0.6018], ["C", 0.8338, 0.003, 0.6016], ["C", 0.6664, 0.1691, 0.6014], ["C", 0.8335, 0.5016, 0.6016], ["C", 0.9974, 0.8349, 0.6012], ["C", 0.002, 0.337, 0.6019], ["Si", 0.1667, 0.6673, 0.559], ["Si", 0.3331, 0.0, 0.5596], ["Si", 0.1669, 0.1667, 0.5594], ["Si", 0.3335, 0.5006, 0.5596], ["Si", 0.4996, 0.833, 0.5592], ["Si", 0.5004, 0.3338, 0.5598], ["Si", 0.666, 0.6664, 0.5593], ["Si", 0.8334, 0.0005, 0.5591], ["Si", 0.6664, 0.1673, 0.5592], ["Si", 0.8331, 0.5, 0.5592], ["Si", 0.9995, 0.8336, 0.559], ["Si", 0.0005, 0.3341, 0.5593], ["C", 0.1667, 0.5, 0.5452], ["C", 0.3333, 0.8333, 0.5452], ["C", 0.1667, 1.0, 0.5452], ["C", 0.3333, 0.3333, 0.5452], ["C", 0.5, 0.6667, 0.5452], ["C", 0.5, 0.1667, 0.5452], ["C", 0.6667, 0.5, 0.5452], ["C", 0.8333, 0.8333, 0.5452], ["C", 0.6667, 1.0, 0.5452], ["C", 0.8333, 0.3333, 0.5452], ["C", 0.0, 0.6667, 0.5452], ["C", 0.0, 0.1667, 0.5452], ["Si", 0.1667, 0.5, 0.5026], ["Si", 0.3333, 0.8333, 0.5026], ["Si", 0.1667, 1.0, 0.5026], ["Si", 0.3333, 0.3333, 0.5026], ["Si", 0.5, 0.6667, 0.5026], ["Si", 0.5, 0.1667, 0.5026], ["Si", 0.6667, 0.5, 0.5026], ["Si", 0.8333, 0.8333, 0.5026], ["Si", 0.6667, 1.0, 0.5026], ["Si", 0.8333, 0.3333, 0.5026], ["Si", 0.0, 0.6667, 0.5026], ["Si", 0.0, 0.1667, 0.5026], ["C", 0.1667, 0.6667, 0.4884], ["C", 0.3333, 0.0, 0.4884], ["C", 0.1667, 0.1667, 0.4884], ["C", 0.3333, 0.5, 0.4884], ["C", 0.5, 0.8333, 0.4884], ["C", 0.5, 0.3333, 0.4884], ["C", 0.6667, 0.6667, 0.4884], ["C", 0.8333, 0.0, 0.4884], ["C", 0.6667, 0.1667, 0.4884], ["C", 0.8333, 0.5, 0.4884], ["C", 0.0, 0.8333, 0.4884], ["C", 0.0, 0.3333, 0.4884], ["Si", 0.1667, 0.6667, 0.446], ["Si", 0.3333, 0.0, 0.446], ["Si", 0.1667, 0.1667, 0.446], ["Si", 0.3333, 0.5, 0.446], ["Si", 0.5, 0.8333, 0.446], ["Si", 0.5, 0.3333, 0.446], ["Si", 0.6667, 0.6667, 0.446], ["Si", 0.8333, 0.0, 0.446], ["Si", 0.6667, 0.1667, 0.446], ["Si", 0.8333, 0.5, 0.446], ["Si", 0.0, 0.8333, 0.446], ["Si", 0.0, 0.3333, 0.446], ["C", 1.0, 0.5, 0.432], ["C", 0.1667, 0.8333, 0.432], ["C", 0.0, 0.0, 0.432], ["C", 0.1667, 0.3333, 0.432], ["C", 0.3333, 0.6667, 0.432], ["C", 0.3333, 0.1667, 0.432], ["C", 0.5, 0.5, 0.432], ["C", 0.6667, 0.8333, 0.432], ["C", 0.5, 1.0, 0.432], ["C", 0.6667, 0.3333, 0.432], ["C", 0.8333, 0.6667, 0.432], ["C", 0.8333, 0.1667, 0.432], ["Si", 1.0, 0.5, 0.3895], ["Si", 0.1667, 0.8333, 0.3895], ["Si", 0.0, 0.0, 0.3895], ["Si", 0.1667, 0.3333, 0.3895], ["Si", 0.3333, 0.6667, 0.3895], ["Si", 0.3333, 0.1667, 0.3895], ["Si", 0.5, 0.5, 0.3895], ["Si", 0.6667, 0.8333, 0.3895], ["Si", 0.5, 1.0, 0.3895], ["Si", 0.6667, 0.3333, 0.3895], ["Si", 0.8333, 0.6667, 0.3895], ["Si", 0.8333, 0.1667, 0.3895], ["C", 0.1667, 0.6667, 0.3753], ["C", 0.3333, 0.0, 0.3753], ["C", 0.1667, 0.1667, 0.3753], ["C", 0.3333, 0.5, 0.3753], ["C", 0.5, 0.8333, 0.3753], ["C", 0.5, 0.3333, 0.3753], ["C", 0.6667, 0.6667, 0.3753], ["C", 0.8333, 0.0, 0.3753], ["C", 0.6667, 0.1667, 0.3753], ["C", 0.8333, 0.5, 0.3753], ["C", 0.0, 0.8333, 0.3753], ["C", 0.0, 0.3333, 0.3753], ["H", 0.1667, 0.6667, 0.3513], ["H", 0.3333, 0.0, 0.3513], ["H", 0.1667, 0.1667, 0.3513], ["H", 0.3333, 0.5, 0.3513], ["H", 0.5, 0.8333, 0.3513], ["H", 0.5, 0.3333, 0.3513], ["H", 0.6667, 0.6667, 0.3513], ["H", 0.8333, 0.0, 0.3513], ["H", 0.6667, 0.1667, 0.3513], ["H", 0.8333, 0.5, 0.3513], ["H", 0.0, 0.8333, 0.3513], ["H", 0.0, 0.3333, 0.3513], ["Si", 0.9982, 0.5012, 0.0011], ["Si", 0.1666, 0.833, 0.9993], ["Si", 0.0067, 0.0048, 0.0003], ["Si", 0.1688, 0.3373, 0.9998], ["Si", 0.3345, 0.6671, 0.0001], ["Si", 0.3388, 0.1704, 0.9984], ["Si", 0.5009, 0.5017, 0.9999], ["Si", 0.6701, 0.8328, 0.0012], ["Si", 0.5078, 0.0, 0.9975], ["Si", 0.6703, 0.3396, 0.9991], ["Si", 0.8333, 0.6681, 0.9997], ["Si", 0.8367, 0.1681, 0.999], ["C", 0.1673, 0.6681, 0.0141], ["C", 0.3375, 0.0009, 0.0115], ["C", 0.1725, 0.1706, 0.0137], ["C", 0.3353, 0.502, 0.0141], ["C", 0.5022, 0.8343, 0.0137], ["C", 0.5021, 0.3347, 0.0135], ["C", 0.6678, 0.666, 0.0145], ["C", 0.838, 0.0031, 0.0139], ["C", 0.6697, 0.1696, 0.0125], ["C", 0.8337, 0.503, 0.0145], ["C", 0.0016, 0.8349, 0.0137], ["C", 0.0005, 0.3345, 0.0138], ["Si", 0.1667, 0.6671, 0.0566], ["Si", 0.3343, 0.0002, 0.0556], ["Si", 0.1681, 0.1675, 0.0563], ["Si", 0.3337, 0.5003, 0.0565], ["Si", 0.5001, 0.8337, 0.0564], ["Si", 0.5001, 0.3333, 0.0563], ["Si", 0.6668, 0.6662, 0.0567], ["Si", 0.8344, 0.001, 0.0565], ["Si", 0.6671, 0.1671, 0.0558], ["Si", 0.833, 0.5005, 0.0567], ["Si", 0.0002, 0.8334, 0.0564], ["Si", 0.9998, 0.3332, 0.0564], ["C", 0.1667, 0.5, 0.0706], ["C", 0.3333, 0.8333, 0.0706], ["C", 0.1667, 1.0, 0.0706], ["C", 0.3333, 0.3333, 0.0706], ["C", 0.5, 0.6667, 0.0706], ["C", 0.5, 0.1667, 0.0706], ["C", 0.6667, 0.5, 0.0706], ["C", 0.8333, 0.8333, 0.0706], ["C", 0.6667, 1.0, 0.0706], ["C", 0.8333, 0.3333, 0.0706], ["C", 0.0, 0.6667, 0.0706], ["C", 0.0, 0.1667, 0.0706], ["Si", 0.1667, 0.5, 0.1132], ["Si", 0.3333, 0.8333, 0.1132], ["Si", 0.1667, 1.0, 0.1132], ["Si", 0.3333, 0.3333, 0.1132], ["Si", 0.5, 0.6667, 0.1132], ["Si", 0.5, 0.1667, 0.1132], ["Si", 0.6667, 0.5, 0.1132], ["Si", 0.8333, 0.8333, 0.1132], ["Si", 0.6667, 1.0, 0.1132], ["Si", 0.8333, 0.3333, 0.1132], ["Si", 0.0, 0.6667, 0.1132], ["Si", 0.0, 0.1667, 0.1132], ["C", 0.1667, 0.6667, 0.1273], ["C", 0.3333, 0.0, 0.1273], ["C", 0.1667, 0.1667, 0.1273], ["C", 0.3333, 0.5, 0.1273], ["C", 0.5, 0.8333, 0.1273], ["C", 0.5, 0.3333, 0.1273], ["C", 0.6667, 0.6667, 0.1273], ["C", 0.8333, 0.0, 0.1273], ["C", 0.6667, 0.1667, 0.1273], ["C", 0.8333, 0.5, 0.1273], ["C", 0.0, 0.8333, 0.1273], ["C", 0.0, 0.3333, 0.1273], ["Si", 0.1667, 0.6667, 0.1697], ["Si", 0.3333, 0.0, 0.1697], ["Si", 0.1667, 0.1667, 0.1697], ["Si", 0.3333, 0.5, 0.1697], ["Si", 0.5, 0.8333, 0.1697], ["Si", 0.5, 0.3333, 0.1697], ["Si", 0.6667, 0.6667, 0.1697], ["Si", 0.8333, 0.0, 0.1697], ["Si", 0.6667, 0.1667, 0.1697], ["Si", 0.8333, 0.5, 0.1697], ["Si", 0.0, 0.8333, 0.1697], ["Si", 0.0, 0.3333, 0.1697], ["C", 1.0, 0.5, 0.1838], ["C", 0.1667, 0.8333, 0.1838], ["C", 0.0, 0.0, 0.1838], ["C", 0.1667, 0.3333, 0.1838], ["C", 0.3333, 0.6667, 0.1838], ["C", 0.3333, 0.1667, 0.1838], ["C", 0.5, 0.5, 0.1838], ["C", 0.6667, 0.8333, 0.1838], ["C", 0.5, 1.0, 0.1838], ["C", 0.6667, 0.3333, 0.1838], ["C", 0.8333, 0.6667, 0.1838], ["C", 0.8333, 0.1667, 0.1838], ["Si", 1.0, 0.5, 0.2263], ["Si", 0.1667, 0.8333, 0.2263], ["Si", 0.0, 0.0, 0.2263], ["Si", 0.1667, 0.3333, 0.2263], ["Si", 0.3333, 0.6667, 0.2263], ["Si", 0.3333, 0.1667, 0.2263], ["Si", 0.5, 0.5, 0.2263], ["Si", 0.6667, 0.8333, 0.2263], ["Si", 0.5, 1.0, 0.2263], ["Si", 0.6667, 0.3333, 0.2263], ["Si", 0.8333, 0.6667, 0.2263], ["Si", 0.8333, 0.1667, 0.2263], ["C", 0.1667, 0.6667, 0.2405], ["C", 0.3333, 0.0, 0.2405], ["C", 0.1667, 0.1667, 0.2405], ["C", 0.3333, 0.5, 0.2405], ["C", 0.5, 0.8333, 0.2405], ["C", 0.5, 0.3333, 0.2405], ["C", 0.6667, 0.6667, 0.2405], ["C", 0.8333, 0.0, 0.2405], ["C", 0.6667, 0.1667, 0.2405], ["C", 0.8333, 0.5, 0.2405], ["C", 0.0, 0.8333, 0.2405], ["C", 0.0, 0.3333, 0.2405], ["H", 0.1667, 0.6667, 0.2645], ["H", 0.3333, 0.0, 0.2645], ["H", 0.1667, 0.1667, 0.2645], ["H", 0.3333, 0.5, 0.2645], ["H", 0.5, 0.8333, 0.2645], ["H", 0.5, 0.3333, 0.2645], ["H", 0.6667, 0.6667, 0.2645], ["H", 0.8333, 0.0, 0.2645], ["H", 0.6667, 0.1667, 0.2645], ["H", 0.8333, 0.5, 0.2645], ["H", 0.0, 0.8333, 0.2645], ["H", 0.0, 0.3333, 0.2645], ["O", 0.4133, 0.9027, 0.7832], ["O", 0.154, 0.8229, 0.9615], ["O", 0.68, 0.36, 0.9621], ["O", 0.3839, 0.3421, 0.9047], ["Y", 0.4886, 0.1225, 0.6864], ["Y", 0.7347, 0.7957, 0.8729], ["O", 0.6783, 0.8359, 0.9651], ["Y", 0.6054, 0.9203, 0.8005], ["O", 0.3519, 0.5708, 0.869], ["O", 0.0347, 0.0693, 0.8046], ["O", 0.7012, 0.2153, 0.7118], ["Zr", 0.1653, 0.6873, 0.684], ["O", 0.5882, 0.111, 0.8218], ["O", 0.2093, 0.7201, 0.8547], ["O", 0.5989, 0.2646, 0.9102], ["O", 0.8366, 0.1778, 0.6516], ["O", 0.5867, 0.7231, 0.7764], ["O", 0.9348, 0.6481, 0.8063], ["O", 0.8237, 0.6615, 0.652], ["O", 0.6846, 0.3411, 0.6543], ["Zr", 0.2858, 0.8712, 0.7442], ["Zr", 0.7462, 0.813, 0.7437], ["O", 0.774, 0.0113, 0.7658], ["O", 0.5973, 0.8556, 0.8462], ["O", 0.3328, 0.4866, 0.7086], ["O", 0.0556, 0.3439, 0.8269], ["Zr", 0.0315, 0.8804, 0.805], ["O", 0.4399, 0.0092, 0.8761], ["O", 0.2964, 0.806, 0.9097], ["O", 0.5761, 0.3413, 0.8519], ["Y", 0.0954, 0.4851, 0.8628], ["O", 0.4985, 0.5032, 0.6544], ["O", 0.6513, 0.6601, 0.7093], ["Y", 0.1859, 0.2015, 0.9331], ["O", 0.8355, 0.6753, 0.9623], ["O", 0.1379, 0.8222, 0.652], ["O", 0.9132, 0.9178, 0.7084], ["O", 0.6659, 0.5213, 0.761], ["O", 0.9885, 0.5026, 0.9642], ["Zr", 0.1625, 0.6404, 0.9369], ["Zr", 0.0981, 0.9428, 0.6892], ["Zr", 0.6846, 0.5285, 0.6834], ["O", 0.061, 0.7576, 0.7159], ["O", 0.3191, 0.6769, 0.6531], ["Zr", 0.3988, 0.0744, 0.8013], ["O", 0.3469, 0.1766, 0.9605], ["O", 0.505, 0.4997, 0.9631], ["O", 0.8655, 0.9188, 0.9122], ["O", 0.0518, 0.3161, 0.7603], ["O", 0.0112, 0.7064, 0.9054], ["O", 0.0246, 0.0101, 0.9631], ["Zr", 0.6024, 0.3115, 0.7451], ["O", 0.2307, 0.9832, 0.8323], ["O", 0.0724, 0.4594, 0.9112], ["Zr", 0.1486, 0.2829, 0.8], ["O", 0.1997, 0.1383, 0.7064], ["O", 0.9941, 0.9967, 0.6528], ["Zr", 0.8745, 0.3493, 0.6839], ["O", 0.1566, 0.6519, 0.7616], ["Zr", 0.5173, 0.5087, 0.791], ["Zr", 0.2128, 0.5167, 0.7421], ["O", 0.525, 0.999, 0.9603], ["Y", 0.4932, 0.7101, 0.6872], ["Zr", 0.7166, 0.9715, 0.932], ["Y", 0.8378, 0.3297, 0.9291], ["Zr", 0.4536, 0.4447, 0.8629], ["O", 0.4595, 0.0926, 0.7421], ["O", 0.6631, 0.9125, 0.7102], ["Zr", 0.3101, 0.32, 0.6844], ["O", 0.8335, 0.1631, 0.9612], ["O", 0.9511, 0.8122, 0.8534], ["Y", 0.9224, 0.6021, 0.7566], ["O", 0.7481, 0.1309, 0.9006], ["O", 0.2906, 0.9296, 0.6979], ["O", 0.5094, 0.3384, 0.7035], ["O", 0.9281, 0.2024, 0.7045], ["O", 0.3384, 0.1686, 0.6533], ["O", 0.9046, 0.8081, 0.7656], ["O", 0.3263, 0.7237, 0.7158], ["Zr", 0.8267, 0.0073, 0.6812], ["O", 0.1777, 0.0004, 0.909], ["Zr", 0.4216, 0.7907, 0.8739], ["Zr", 0.9782, 0.8311, 0.9349], ["O", 0.8086, 0.4867, 0.7092], ["Zr", 0.8443, 0.1997, 0.7459], ["Zr", 0.5749, 0.4319, 0.9294], ["O", 0.1992, 0.9505, 0.7745], ["Zr", 0.1609, 0.8651, 0.873], ["O", 0.4725, 0.2788, 0.7836], ["O", 0.0063, 0.5149, 0.6522], ["O", 0.5113, 0.9988, 0.6517], ["O", 0.6187, 0.5976, 0.8329], ["O", 0.3419, 0.3598, 0.8252], ["O", 0.0604, 0.4901, 0.7076], ["Y", 0.4029, 0.0412, 0.9266], ["O", 0.1654, 0.3361, 0.9635], ["O", 0.1778, 0.3297, 0.6527], ["O", 0.6721, 0.8427, 0.6519], ["O", 0.8487, 0.3928, 0.8662], ["Y", 0.804, 0.5527, 0.8458], ["O", 0.6562, 0.5738, 0.8931], ["O", 0.5749, 0.817, 0.9042], ["Zr", 0.6375, 0.2004, 0.8662], ["O", 0.7929, 0.3436, 0.7638], ["O", 0.3221, 0.4643, 0.7739], ["O", 0.319, 0.6611, 0.9634]]}, "structure_after_r2scan": {"lattice_angstrom": [[9.228, 5.328, 0.0], [-9.228, 5.328, 0.0], [0.0, 0.0, 44.504]], "sites_fractional": [["Si", 0.9994, 0.5012, 0.6152], ["Si", 0.1614, 0.8315, 0.6157], ["Si", 0.9987, 0.9987, 0.6158], ["Si", 0.1662, 0.3312, 0.6164], ["Si", 0.3293, 0.6668, 0.6161], ["Si", 0.333, 0.1644, 0.6163], ["Si", 0.4979, 0.4996, 0.6167], ["Si", 0.665, 0.8324, 0.6153], ["Si", 0.4999, 0.9965, 0.6159], ["Si", 0.6686, 0.3326, 0.6166], ["Si", 0.8311, 0.6654, 0.6159], ["Si", 0.8317, 0.1673, 0.6148], ["C", 0.1647, 0.6671, 0.6016], ["C", 0.3315, 0.9975, 0.6024], ["C", 0.1663, 0.1648, 0.6021], ["C", 0.332, 0.5001, 0.6026], ["C", 0.4979, 0.8303, 0.6015], ["C", 0.5005, 0.3333, 0.603], ["C", 0.6644, 0.6651, 0.602], ["C", 0.8327, 0.0002, 0.6019], ["C", 0.6652, 0.1663, 0.6015], ["C", 0.8324, 0.4993, 0.6018], ["C", 0.9968, 0.8324, 0.6016], ["C", 0.0003, 0.3339, 0.6021], ["Si", 0.1664, 0.6668, 0.5592], ["Si", 0.3328, 0.9994, 0.5596], ["Si", 0.1666, 0.1661, 0.5595], ["Si", 0.3334, 0.5002, 0.5597], ["Si", 0.4994, 0.8324, 0.5593], ["Si", 0.5003, 0.3334, 0.5598], ["Si", 0.6659, 0.666, 0.5594], ["Si", 0.8333, 0.0, 0.5592], ["Si", 0.6663, 0.1668, 0.5593], ["Si", 0.8329, 0.4996, 0.5593], ["Si", 0.9994, 0.8332, 0.5592], ["Si", 0.0003, 0.3335, 0.5594], ["C", 0.1667, 0.5, 0.5452], ["C", 0.3333, 0.8333, 0.5452], ["C", 0.1667, 1.0, 0.5452], ["C", 0.3333, 0.3333, 0.5452], ["C", 0.5, 0.6667, 0.5452], ["C", 0.5, 0.1667, 0.5452], ["C", 0.6667, 0.5, 0.5452], ["C", 0.8333, 0.8333, 0.5452], ["C", 0.6667, 1.0, 0.5452], ["C", 0.8333, 0.3333, 0.5452], ["C", 0.0, 0.6667, 0.5452], ["C", 0.0, 0.1667, 0.5452], ["Si", 0.1667, 0.5, 0.5026], ["Si", 0.3333, 0.8333, 0.5026], ["Si", 0.1667, 1.0, 0.5026], ["Si", 0.3333, 0.3333, 0.5026], ["Si", 0.5, 0.6667, 0.5026], ["Si", 0.5, 0.1667, 0.5026], ["Si", 0.6667, 0.5, 0.5026], ["Si", 0.8333, 0.8333, 0.5026], ["Si", 0.6667, 1.0, 0.5026], ["Si", 0.8333, 0.3333, 0.5026], ["Si", 0.0, 0.6667, 0.5026], ["Si", 0.0, 0.1667, 0.5026], ["C", 0.1667, 0.6667, 0.4884], ["C", 0.3333, 0.0, 0.4884], ["C", 0.1667, 0.1667, 0.4884], ["C", 0.3333, 0.5, 0.4884], ["C", 0.5, 0.8333, 0.4884], ["C", 0.5, 0.3333, 0.4884], ["C", 0.6667, 0.6667, 0.4884], ["C", 0.8333, 0.0, 0.4884], ["C", 0.6667, 0.1667, 0.4884], ["C", 0.8333, 0.5, 0.4884], ["C", 0.0, 0.8333, 0.4884], ["C", 0.0, 0.3333, 0.4884], ["Si", 0.1667, 0.6667, 0.446], ["Si", 0.3333, 0.0, 0.446], ["Si", 0.1667, 0.1667, 0.446], ["Si", 0.3333, 0.5, 0.446], ["Si", 0.5, 0.8333, 0.446], ["Si", 0.5, 0.3333, 0.446], ["Si", 0.6667, 0.6667, 0.446], ["Si", 0.8333, 0.0, 0.446], ["Si", 0.6667, 0.1667, 0.446], ["Si", 0.8333, 0.5, 0.446], ["Si", 0.0, 0.8333, 0.446], ["Si", 0.0, 0.3333, 0.446], ["C", 1.0, 0.5, 0.432], ["C", 0.1667, 0.8333, 0.432], ["C", 0.0, 0.0, 0.432], ["C", 0.1667, 0.3333, 0.432], ["C", 0.3333, 0.6667, 0.432], ["C", 0.3333, 0.1667, 0.432], ["C", 0.5, 0.5, 0.432], ["C", 0.6667, 0.8333, 0.432], ["C", 0.5, 1.0, 0.432], ["C", 0.6667, 0.3333, 0.432], ["C", 0.8333, 0.6667, 0.432], ["C", 0.8333, 0.1667, 0.432], ["Si", 1.0, 0.5, 0.3895], ["Si", 0.1667, 0.8333, 0.3895], ["Si", 0.0, 0.0, 0.3895], ["Si", 0.1667, 0.3333, 0.3895], ["Si", 0.3333, 0.6667, 0.3895], ["Si", 0.3333, 0.1667, 0.3895], ["Si", 0.5, 0.5, 0.3895], ["Si", 0.6667, 0.8333, 0.3895], ["Si", 0.5, 1.0, 0.3895], ["Si", 0.6667, 0.3333, 0.3895], ["Si", 0.8333, 0.6667, 0.3895], ["Si", 0.8333, 0.1667, 0.3895], ["C", 0.1667, 0.6667, 0.3753], ["C", 0.3333, 0.0, 0.3753], ["C", 0.1667, 0.1667, 0.3753], ["C", 0.3333, 0.5, 0.3753], ["C", 0.5, 0.8333, 0.3753], ["C", 0.5, 0.3333, 0.3753], ["C", 0.6667, 0.6667, 0.3753], ["C", 0.8333, 0.0, 0.3753], ["C", 0.6667, 0.1667, 0.3753], ["C", 0.8333, 0.5, 0.3753], ["C", 0.0, 0.8333, 0.3753], ["C", 0.0, 0.3333, 0.3753], ["H", 0.1667, 0.6667, 0.3513], ["H", 0.3333, 0.0, 0.3513], ["H", 0.1667, 0.1667, 0.3513], ["H", 0.3333, 0.5, 0.3513], ["H", 0.5, 0.8333, 0.3513], ["H", 0.5, 0.3333, 0.3513], ["H", 0.6667, 0.6667, 0.3513], ["H", 0.8333, 0.0, 0.3513], ["H", 0.6667, 0.1667, 0.3513], ["H", 0.8333, 0.5, 0.3513], ["H", 0.0, 0.8333, 0.3513], ["H", 0.0, 0.3333, 0.3513], ["Si", 0.9965, 0.4991, 0.0011], ["Si", 0.1647, 0.831, 0.9994], ["Si", 0.005, 0.0028, 0.0005], ["Si", 0.1675, 0.3354, 1.0], ["Si", 0.3321, 0.6653, 0.0001], ["Si", 0.3371, 0.1691, 0.9986], ["Si", 0.4998, 0.5006, 0.0002], ["Si", 0.6679, 0.8313, 0.0015], ["Si", 0.506, 0.9987, 0.9979], ["Si", 0.6689, 0.3385, 0.9992], ["Si", 0.8324, 0.6672, 0.0001], ["Si", 0.835, 0.1665, 0.9989], ["C", 0.1655, 0.6664, 0.0142], ["C", 0.3358, 0.9995, 0.0116], ["C", 0.1708, 0.1688, 0.0139], ["C", 0.3341, 0.5008, 0.0141], ["C", 0.5003, 0.8326, 0.0139], ["C", 0.5009, 0.3335, 0.0136], ["C", 0.6667, 0.6651, 0.0147], ["C", 0.8364, 0.0016, 0.0138], ["C", 0.6685, 0.1688, 0.0126], ["C", 0.8327, 0.5017, 0.0146], ["C", 0.0006, 0.8339, 0.014], ["C", 0.9993, 0.333, 0.0138], ["Si", 0.1663, 0.6667, 0.0565], ["Si", 0.3339, 0.9999, 0.0556], ["Si", 0.1678, 0.1671, 0.0563], ["Si", 0.3335, 0.5001, 0.0564], ["Si", 0.4996, 0.8332, 0.0563], ["Si", 0.5, 0.3331, 0.0562], ["Si", 0.6665, 0.6659, 0.0567], ["Si", 0.8343, 0.0008, 0.0564], ["Si", 0.6669, 0.1671, 0.0558], ["Si", 0.8328, 0.5002, 0.0567], ["Si", 1.0, 0.8332, 0.0565], ["Si", 0.9995, 0.3328, 0.0564], ["C", 0.1667, 0.5, 0.0706], ["C", 0.3333, 0.8333, 0.0706], ["C", 0.1667, 1.0, 0.0706], ["C", 0.3333, 0.3333, 0.0706], ["C", 0.5, 0.6667, 0.0706], ["C", 0.5, 0.1667, 0.0706], ["C", 0.6667, 0.5, 0.0706], ["C", 0.8333, 0.8333, 0.0706], ["C", 0.6667, 1.0, 0.0706], ["C", 0.8333, 0.3333, 0.0706], ["C", 0.0, 0.6667, 0.0706], ["C", 0.0, 0.1667, 0.0706], ["Si", 0.1667, 0.5, 0.1132], ["Si", 0.3333, 0.8333, 0.1132], ["Si", 0.1667, 1.0, 0.1132], ["Si", 0.3333, 0.3333, 0.1132], ["Si", 0.5, 0.6667, 0.1132], ["Si", 0.5, 0.1667, 0.1132], ["Si", 0.6667, 0.5, 0.1132], ["Si", 0.8333, 0.8333, 0.1132], ["Si", 0.6667, 1.0, 0.1132], ["Si", 0.8333, 0.3333, 0.1132], ["Si", 0.0, 0.6667, 0.1132], ["Si", 0.0, 0.1667, 0.1132], ["C", 0.1667, 0.6667, 0.1273], ["C", 0.3333, 0.0, 0.1273], ["C", 0.1667, 0.1667, 0.1273], ["C", 0.3333, 0.5, 0.1273], ["C", 0.5, 0.8333, 0.1273], ["C", 0.5, 0.3333, 0.1273], ["C", 0.6667, 0.6667, 0.1273], ["C", 0.8333, 0.0, 0.1273], ["C", 0.6667, 0.1667, 0.1273], ["C", 0.8333, 0.5, 0.1273], ["C", 0.0, 0.8333, 0.1273], ["C", 0.0, 0.3333, 0.1273], ["Si", 0.1667, 0.6667, 0.1697], ["Si", 0.3333, 0.0, 0.1697], ["Si", 0.1667, 0.1667, 0.1697], ["Si", 0.3333, 0.5, 0.1697], ["Si", 0.5, 0.8333, 0.1697], ["Si", 0.5, 0.3333, 0.1697], ["Si", 0.6667, 0.6667, 0.1697], ["Si", 0.8333, 0.0, 0.1697], ["Si", 0.6667, 0.1667, 0.1697], ["Si", 0.8333, 0.5, 0.1697], ["Si", 0.0, 0.8333, 0.1697], ["Si", 0.0, 0.3333, 0.1697], ["C", 1.0, 0.5, 0.1838], ["C", 0.1667, 0.8333, 0.1838], ["C", 0.0, 0.0, 0.1838], ["C", 0.1667, 0.3333, 0.1838], ["C", 0.3333, 0.6667, 0.1838], ["C", 0.3333, 0.1667, 0.1838], ["C", 0.5, 0.5, 0.1838], ["C", 0.6667, 0.8333, 0.1838], ["C", 0.5, 1.0, 0.1838], ["C", 0.6667, 0.3333, 0.1838], ["C", 0.8333, 0.6667, 0.1838], ["C", 0.8333, 0.1667, 0.1838], ["Si", 1.0, 0.5, 0.2263], ["Si", 0.1667, 0.8333, 0.2263], ["Si", 0.0, 0.0, 0.2263], ["Si", 0.1667, 0.3333, 0.2263], ["Si", 0.3333, 0.6667, 0.2263], ["Si", 0.3333, 0.1667, 0.2263], ["Si", 0.5, 0.5, 0.2263], ["Si", 0.6667, 0.8333, 0.2263], ["Si", 0.5, 1.0, 0.2263], ["Si", 0.6667, 0.3333, 0.2263], ["Si", 0.8333, 0.6667, 0.2263], ["Si", 0.8333, 0.1667, 0.2263], ["C", 0.1667, 0.6667, 0.2405], ["C", 0.3333, 0.0, 0.2405], ["C", 0.1667, 0.1667, 0.2405], ["C", 0.3333, 0.5, 0.2405], ["C", 0.5, 0.8333, 0.2405], ["C", 0.5, 0.3333, 0.2405], ["C", 0.6667, 0.6667, 0.2405], ["C", 0.8333, 0.0, 0.2405], ["C", 0.6667, 0.1667, 0.2405], ["C", 0.8333, 0.5, 0.2405], ["C", 0.0, 0.8333, 0.2405], ["C", 0.0, 0.3333, 0.2405], ["H", 0.1667, 0.6667, 0.2645], ["H", 0.3333, 0.0, 0.2645], ["H", 0.1667, 0.1667, 0.2645], ["H", 0.3333, 0.5, 0.2645], ["H", 0.5, 0.8333, 0.2645], ["H", 0.5, 0.3333, 0.2645], ["H", 0.6667, 0.6667, 0.2645], ["H", 0.8333, 0.0, 0.2645], ["H", 0.6667, 0.1667, 0.2645], ["H", 0.8333, 0.5, 0.2645], ["H", 0.0, 0.8333, 0.2645], ["H", 0.0, 0.3333, 0.2645], ["O", 0.3995, 0.8809, 0.7844], ["O", 0.1509, 0.8191, 0.9617], ["O", 0.6765, 0.357, 0.9621], ["O", 0.3773, 0.3392, 0.9049], ["Y", 0.4853, 0.1178, 0.6853], ["Y", 0.7304, 0.7923, 0.8733], ["O", 0.6747, 0.8324, 0.9654], ["Y", 0.596, 0.9087, 0.8006], ["O", 0.3467, 0.5661, 0.8694], ["O", 0.026, 0.0574, 0.8055], ["O", 0.6907, 0.2042, 0.7122], ["Zr", 0.1585, 0.6752, 0.6836], ["O", 0.576, 0.101, 0.8216], ["O", 0.2028, 0.7136, 0.8558], ["O", 0.5892, 0.2581, 0.9103], ["O", 0.8327, 0.1711, 0.652], ["O", 0.5799, 0.7133, 0.7763], ["O", 0.9284, 0.6371, 0.8072], ["O", 0.822, 0.6573, 0.6525], ["O", 0.6807, 0.3356, 0.6544], ["Zr", 0.2803, 0.8568, 0.7451], ["Zr", 0.7406, 0.804, 0.7439], ["O", 0.7664, 0.0008, 0.7662], ["O", 0.5925, 0.8515, 0.8468], ["O", 0.3285, 0.4769, 0.7091], ["O", 0.0475, 0.3273, 0.8286], ["Zr", 0.0255, 0.8699, 0.8055], ["O", 0.4272, 0.0035, 0.8761], ["O", 0.2968, 0.8027, 0.9106], ["O", 0.57, 0.3362, 0.8523], ["Y", 0.0875, 0.4783, 0.8627], ["O", 0.4961, 0.4983, 0.6546], ["O", 0.6462, 0.649, 0.7097], ["Y", 0.1808, 0.1976, 0.933], ["O", 0.8355, 0.6755, 0.9629], ["O", 0.141, 0.8196, 0.6527], ["O", 0.9085, 0.908, 0.7087], ["O", 0.6623, 0.5127, 0.7621], ["O", 0.985, 0.4974, 0.9642], ["Zr", 0.1569, 0.6348, 0.9366], ["Zr", 0.0948, 0.935, 0.6897], ["Zr", 0.6812, 0.5206, 0.6831], ["O", 0.0566, 0.7448, 0.7149], ["O", 0.3171, 0.6706, 0.6533], ["Zr", 0.393, 0.0664, 0.7988], ["O", 0.3444, 0.175, 0.9607], ["O", 0.504, 0.4983, 0.9634], ["O", 0.8604, 0.9151, 0.9127], ["O", 0.0418, 0.305, 0.761], ["O", 0.0106, 0.7015, 0.9063], ["O", 0.0233, 0.0068, 0.9634], ["Zr", 0.5957, 0.3052, 0.7456], ["O", 0.2257, 0.9748, 0.8314], ["O", 0.0671, 0.4521, 0.911], ["Zr", 0.1402, 0.271, 0.8005], ["O", 0.191, 0.133, 0.7061], ["O", 0.9923, 0.9922, 0.6532], ["Zr", 0.867, 0.339, 0.6841], ["O", 0.1479, 0.6375, 0.7617], ["Zr", 0.5086, 0.4995, 0.7912], ["Zr", 0.2042, 0.5029, 0.742], ["O", 0.5222, 0.997, 0.9608], ["Y", 0.4893, 0.7008, 0.6871], ["Zr", 0.7099, 0.9661, 0.9325], ["Y", 0.8309, 0.3253, 0.9286], ["Zr", 0.4466, 0.4396, 0.8631], ["O", 0.4583, 0.0841, 0.7486], ["O", 0.6584, 0.9026, 0.7103], ["Zr", 0.3053, 0.3128, 0.6839], ["O", 0.8304, 0.1604, 0.9612], ["O", 0.9469, 0.8065, 0.8539], ["Y", 0.9154, 0.5924, 0.7573], ["O", 0.7328, 0.1229, 0.9011], ["O", 0.2905, 0.9334, 0.7009], ["O", 0.5032, 0.3292, 0.7041], ["O", 0.9183, 0.1916, 0.7052], ["O", 0.337, 0.1644, 0.6534], ["O", 0.8959, 0.7967, 0.7665], ["O", 0.3179, 0.7122, 0.7157], ["Zr", 0.8234, 0.9988, 0.6811], ["O", 0.1735, 0.9959, 0.9094], ["Zr", 0.4161, 0.7843, 0.8745], ["Zr", 0.9753, 0.8276, 0.935], ["O", 0.8016, 0.4765, 0.7097], ["Zr", 0.834, 0.1889, 0.7464], ["Zr", 0.5674, 0.4264, 0.9296], ["O", 0.1881, 0.9338, 0.7738], ["Zr", 0.1624, 0.8654, 0.8728], ["O", 0.4622, 0.2756, 0.7837], ["O", 0.0013, 0.5068, 0.6526], ["O", 0.5069, 0.9927, 0.6518], ["O", 0.6112, 0.5912, 0.8332], ["O", 0.3334, 0.353, 0.8259], ["O", 0.0529, 0.4775, 0.7075], ["Y", 0.3982, 0.0365, 0.9272], ["O", 0.1644, 0.3322, 0.9638], ["O", 0.1738, 0.3256, 0.6528], ["O", 0.6681, 0.8361, 0.6522], ["O", 0.8408, 0.3857, 0.8673], ["Y", 0.7967, 0.5466, 0.8469], ["O", 0.6523, 0.569, 0.8933], ["O", 0.5694, 0.8101, 0.9048], ["Zr", 0.6264, 0.1926, 0.8661], ["O", 0.7848, 0.334, 0.7645], ["O", 0.3126, 0.4542, 0.7744], ["O", 0.3133, 0.6586, 0.9636]]}, "definitions": "The barrier for holes is the channel's valence edge less the insulator's, and that for electrons is the insulator's conduction edge less the channel's. By our own rule, the glass's valence edge passes over one filled level for every 20 anions, which in oxides usually puts it 0.2 to 0.7 eV under the highest, and with nitrogen can put it further. Its conduction edge passes over up to as many empty levels that are spread over fewer than ten atoms.", "notes_on_the_results": {"known_limit": "Against 12 measured cases on GaN and SiC, ten of this method's conduction edges were within about 0.8 eV, as often high as low. MgO's was about 3 eV too low, and that of an oxide of Al and Ti 1.5 eV too high. So a change in the barrier for electrons between insulators was no better than predicting none. "}, "run_times": ["r²SCAN and HSE06 on the channel's crystal (8 atoms): 8 s on 16 vCPUs (Intel Xeon).", "melt, quench and vibrations of the glass with PET-MAD, 6 runs (97 atoms): 1,928 to 1,986 s each on 4 vCPUs (AMD EPYC).", "r²SCAN relaxation of the glass in the DFT code, 6 runs (97 atoms): 87 to 364 s each on 16 vCPUs (AMD EPYC, Intel Xeon).", "levels of the glass in the DFT code, once with HSE06 and twice with dielectric-dependent PBE0, 6 runs (97 atoms): 186 to 723 s each on 16 vCPUs (AMD EPYC, Intel Xeon).", "melt and quench of the insulator on the channel with PET-MAD, 10 runs (274 atoms): 1,029 to 2,319 s each on 16 vCPUs (AMD EPYC, Intel Xeon).", "r²SCAN relaxation of the stack in the DFT code, 10 runs (370 atoms): 165 to 379 s each on 16 vCPUs (AMD EPYC, Intel Xeon)."]}